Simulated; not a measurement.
{"formula": "WC", "space_group": "P-6m2", "property": "the elastic constants, and the bulk, shear and Young's moduli", "method": {"name": "small strains, starting from the crystal as relaxed in PBE", "program": "our DFT code", "run_in": "PBE", "as_run": ["Our DFT code strained the relaxed crystal, in PBE."], "in_general": "The cell is strained slightly along each independent direction, its atoms are relaxed, and the elastic constants are read from the stresses, in the ground state's own method and magnetic order. The moduli are Hill's means for a dense polycrystal at 0 K. They say how a perfect crystal gives at first, and nothing of when it yields or breaks. Our DFT code, VASP or ABINIT gives the forces and stresses, and our own scripts fit the constants to them. Outside our DFT code they also relax the atoms, and they correct VASP's stress for its cutoff."}, "notes": ["Our DFT code strained the relaxed crystal, in PBE."], "structure": {"cell": {"a": 2.922, "c": 2.847}, "sites": [["W", "1a", 0, 0, 0], ["C", "1d", "1/3", "2/3", 0.5]], "relaxed_in": "PBE", "starting_structure": "a measured one from the Crystallography Open Database"}, "values": {"bulk_modulus_in_GPa": 386, "shear_modulus_in_GPa": 281, "Young's_modulus_in_GPa": 679}, "notes_on_the_results": {"notes": ["Elastic constants in GPa (atoms relaxed under strains of about 2%, x along a and y in the plane of a and b): C₁₁ = 700, C₁₂ = 231, C₁₃ = 171, C₃₃ = 945, C₄₄ = 300.", "A polycrystal, by Hill's mean: bulk modulus 386 GPa, shear modulus 281 GPa, Young's modulus 679 GPa, Poisson's ratio 0.21."]}, "run_times": {"this_calculation": ["Our DFT code, PBE relaxation in a fixed cell for the elastic constants, 2 runs (2 atoms, 22,736 k-points, 1 step): 10 to 17 s each on 4 vCPUs (Intel Xeon).", "Our DFT code, PBE relaxation in a fixed cell for the elastic constants, 2 runs (2 atoms, 22,736 k-points, 3 steps): 67 to 77 s each on 16 vCPUs (Intel Xeon).", "Together these used 40 vCPU-minutes."]}}